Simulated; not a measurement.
{"formula": "Ni5Zn", "space_group": "C2/m", "property": "electric field gradients and quadrupole couplings", "method": {"name": "r²SCAN", "program": "our DFT code", "known_error": "In our tests on 74 crystals, none a known magnet or with a U, 83 quadrupole couplings lay typically 10% from the measured ones, but small ones can be far off, and in four salts with nearly degenerate d orbitals Fe's Mössbauer splittings were mostly 1.6 to 3 times too large."}, "notes": ["The gradients are for atoms at rest. Vzz is the tensor's principal value of largest size. A coupling is the size of eQVzz/h, for the isotope's tabulated quadrupole moment Q (Stone, IAEA, INDC(NDS)-0833, 2021). A site's number counts its element's sites in the structure's order.", "The gradients are those of the magnetic state, whose order, uneven filling of the orbitals or slight distortion can give a site a gradient or an asymmetry that the structure's symmetry forbids. Where it makes a site's atoms differ, the largest is given. An NQR line leaves out the hyperfine field of that order, which would split it.", "The remaining notes are on the crystal's structure and ground state.", "r²SCAN can give a metal moments that are too large, or that the real one lacks, and can choose the wrong order."], "caution": "Some of these results are doubtful; see the notes after them.", "structure": {"cell": {"a": 10.74, "b": 2.496, "c": 4.994, "beta": 103.45}, "sites": [["Ni", "2a", 0, 0, 0], ["Ni", "4i", 0.3297, 0, 0.6672], ["Ni", "4i", 0.332, 0, 0.1625], ["Zn", "2c", 0, 0, 0.5]], "relaxed_in": "r²SCAN", "starting_structure": "a calculated one from the Alexandria database"}, "values": {"sites": {"Ni1": {"Vzz_1e21_V_per_m2": -1.62, "asymmetry": 0.44, "isotope": "61Ni", "quadrupole_coupling_size_MHz": 6.34, "highest_NQR_line_MHz": 3.27}, "Ni2": {"Vzz_1e21_V_per_m2": -0.79, "asymmetry": 0.48, "isotope": "61Ni", "quadrupole_coupling_size_MHz": 3.09, "highest_NQR_line_MHz": 1.6}, "Ni3": {"Vzz_1e21_V_per_m2": -0.97, "asymmetry": 0.4, "isotope": "61Ni", "quadrupole_coupling_size_MHz": 3.79, "highest_NQR_line_MHz": 1.94}, "Zn": {"Vzz_1e21_V_per_m2": 2.26, "asymmetry": 0.39, "Vzz_axis": "along b (towards a neighbouring Zn)", "isotope": "67Zn", "quadrupole_coupling_size_MHz": 6.67, "highest_NQR_line_MHz": 1.95}}}, "ground_state": {"method": "r²SCAN", "program": "our DFT code", "energy_above_hull_meV_per_atom": 28, "magnetic_order": "ferromagnetic"}, "notes_on_the_results": {"notes": ["The gradient at Ni1, Ni2 and Ni3 is less sure than the known error says. In our repeats of gradients over 0.3 × 10²¹ V/m² that passed our other checks, our DFT code's and VASP's sizes differed by over a quarter at 17 of 48 sites of Ni and 12 of 44 of Ir, against 4% of all others.", "At Ni1, Ni2 and Ni3, a coarser mesh of k-points may change the gradient by up to a quarter, or by 0.04 × 10²¹ V/m² where it is small.", "The remaining notes are on the crystal's structure and ground state.", "Another structure of this formula, one from Alexandria in space group Cmmm, lies 11 meV per atom below the crystal."]}, "run_times": {"this_property": ["Our DFT code, r²SCAN single point with electric field gradients, 2 runs (6 atoms, spin-polarised): 82 s (3,000 k-points) and 3.1 min (6,171 k-points) on 16 vCPUs (AMD EPYC)."]}}